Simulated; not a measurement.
{"formula": "Pt2BiTe", "space_group": "P-3m1", "property": "optical response and colour of a metal", "method": {"name": "r²SCAN+rVV10", "program": "dft", "known_error": "In our tests on 21 metals, its reflectance near 633 nm missed the measured one by 4 percentage points in the median, but by 19 to 28 in copper, TiN and AuAl₂, and in an earlier test by 38 in VN."}, "notes": ["The spectrum is that of independent particles, without local fields or spin–orbit coupling. The free electrons' damping isn't calculated, but taken as 0.1 eV. The transitions between bands are smeared by 0.1 eV, and their lifetimes, which would smooth peaks and dips, are left out.", "A reflectance is a flat surface's at normal incidence, and the colour is that of its mirror reflection in daylight. They and ε are means over polarisations. The film is free-standing and has that mean ε, and the sunlight is AM1.5G. The sphere is far smaller than the wavelength, and a value for a range is a mean over photon energy.", "Local fields would change ε most for light polarised perpendicular to its layers.", "The lowest plasmon is taken as the first energy at which ε₁ rises through zero with an ε₂ under 2, or under 5 if that zero is sharp. The strongest peak of energy loss can lie far higher. Over 8 eV ε₁ often grazes zero, so the plasmon can be many eV wide, and another zero could have counted. Its energy hasn't been tested against measurement."], "values": {"unscreened_plasma_energy_of_free_electrons_eV": 4.19, "least_unscreened_plasma_energy_over_polarisations_eV": 3.02, "polarisation_of_plasmon_and_onset": "across c", "lowest_plasmon_eV": 15.66, "interband_onset_eV": null, "reflectance_percent": {"450 nm": 55, "550 nm": 64, "633 nm": 65, "650 nm": 66}, "permittivity_at_633_nm": {"ε1": -7.5, "ε2": 28}, "interband_ε2": {"0.5 eV": 41, "0.75 eV": 35, "1 eV": 29, "1.25 eV": 37, "1.5 eV": 37, "2 eV": 27, "3 eV": 13, "5 eV": 7.7}, "plasmonic_quality_−ε1/ε2_at_633_nm": 0.27, "colour_CIELAB": {"L*": 84, "a*": 1, "b*": 7, "C*": 8}, "sunlight_absorbed_by_an_opaque_piece_percent": 38, "daylight_through_a_10_nm_film_percent": 21, "width_of_hyperbolic_range_eV": 0.0, "absorption_of_a_small_sphere_in_water_um2_per_um3": {"400 to 700 nm": 15, "700 to 1350 nm": 3.6}, "mean_interband_ε2_from_800_to_2500_nm": 35}, "structure": {"cell": {"a": 4.095, "c": 12.934}, "sites": [["Pt", "2d", "1/3", "2/3", 0.0523], ["Pt", "2d", "1/3", "2/3", 0.2826], ["Bi", "2c", 0, 0, 0.1574], ["Te", "2d", "1/3", "2/3", 0.6214]], "relaxed_in": "r²SCAN+rVV10", "starting_structure": "a calculated one from the Alexandria database"}, "ground_state": {"method": "r²SCAN+rVV10", "program": "dft", "energy_above_hull_meV_per_atom": 91, "magnetic_order": "none"}, "notes_on_the_results": {"notes": ["The free electrons' plasma energy is 4.19 eV (4.7 across c and 3.0 along c). The plasmon is given for light polarised across c, where the crystal conducts best. That polarisation's ε₁ first rises through zero at 1.01 eV, but with an ε₂ of 33 that is too damped to count as a plasmon. The lowest zero that is sharp, or has little loss, is the plasmon at 15.66 eV.", "Up to 8 eV, the mean ε₂ of the transitions between bands has a local peak of 40 at 1.4 eV. For light polarised across c, the ε₂ of the transitions between bands is already over 1 at 0.3 eV, the lowest energy that is looked at, so no onset is given. A clear window, in which it stays under 1 just above the plasmon, is looked for only where the plasmon lies under 5 eV.", "At 633 nm, by axis, ε is −12 + 24i across c and 0.51 + 36i along c. Depending on the polarisation, it reflects 67% across c and 63% along c, a contrast of 4 points.", "The absorption of a small sphere of it in water has no strong, clear peak between 0.5 and 5 eV, but rises to 61 μm² per μm³ by 5 eV. The sphere's plasmon needs ε₁ near −3.5 and a small ε₂.", "From 1.39 eV to 1.96 eV, ε₁ is negative for one polarisation and positive for another, and that is the widest of several such stretches. But to count as hyperbolic it has to be larger in size than ε₂ in both, and no such range is 0.05 eV wide. Within that stretch it comes nearest at 1.72 eV, where ε is −12 + 34i across c and 13 + 36i along c."]}, "run_times": {"this_property": ["r²SCAN+rVV10 single point with independent-particle optics (8 atoms, 432 k-points, 142 bands, k·p interpolation between the k-points): 2.1 min on 4 vCPUs (Intel Xeon)."]}}